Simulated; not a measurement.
{"formula": "BaCo(PO4)2", "space_group": "R-3", "property": "magnetic ground state among collinear orders", "method": {"name": "r²SCAN+U (U = 2.3 eV on Co)", "program": "dft", "known_error": "On oxides and halides with a U in our tests, it told rightly whether a magnet has a net moment or is an antiferromagnet in 158 of 184, missed measured ordered moments by 0.3 μB on average, and gave an order to 10 of 11 that really have none. Its competing phases and elements may have used one too. Put on one zero, their energies agreed within 0.13 meV per atom in nine of ten, but about one magnetic run in fifty ended in another state."}, "notes": ["The moments are spins alone, and a site's is that within a sphere whose radius is about 0.4 of its atom's shortest bond.", "In our tests on oxides, the gap in r²SCAN with a U missed measured ones by 0.5 eV on average, and was about as often too wide as too narrow.", "The nearest spins form triangles, whose three spins can't all be opposed. So a non-collinear order, which this search leaves out, may be lower."], "caution": "Some of these results are doubtful; see the notes after them.", "structure": {"cell": {"a": 4.715, "c": 22.67}, "sites": [["Ba", "3a", 0, 0, 0], ["Co", "3b", 0, 0, 0.5], ["P", "6c", 0, 0, 0.2346], ["O", "6c", 0, 0, 0.3018], ["O", "18f", 0.0042, 0.3696, 0.8817]], "relaxed_in": "r²SCAN+U (U = 2.3 eV on Co)", "starting_structure": "a calculated one from the Alexandria database"}, "values": {"magnetic_order": "antiferromagnetic", "kind_of_order_is_decided_in_this_method": true, "net_moment_μB_per_formula_unit": 0.0, "site_moments_μB": {"Co": [0.98, -0.98]}, "list_of_orders": [{"order": "the ground state's order (spins opposed in 2/3 of the Co–Co pairs at 4.72 Å and 1/3 at 8.03 Å)", "energy_meV_per_magnetic_atom": -4.1}, {"order": "spins opposed in 2/3 of the Co–Co pairs at 4.72 Å and 2/3 at 8.03 Å", "energy_meV_per_magnetic_atom": -4.0}, {"order": "spins opposed in none of the Co–Co pairs at 4.72 Å and all at 8.03 Å", "energy_meV_per_magnetic_atom": 0.0}, {"order": "parallel spins", "energy_meV_per_magnetic_atom": 0}]}, "ground_state": {"method": "r²SCAN+U", "program": "dft", "energy_above_hull_meV_per_atom": 91}, "notes_on_the_results": {"notes": ["By their coarse meshes of k-points, the list's energies can be several meV off.", "Spins are opposed in 2/3 of the Co–Co pairs at 4.72 Å. The spins form alternating (101) layers, 4.0 Å apart.", "This is the lowest state found from nine collinear starts. The list's distances and energies, per Co, are from rougher runs with fewer k-points, on the structure relaxed from parallel spins. With the full k-points, and relaxed only where that promised a gain, this state lies 4.0 meV per Co below parallel spins. Relaxing this order promised next to no gain, so its structure is the one to which the parallel start relaxed. The list leaves out the state without moments, which lies at +358.", "The electrons with a U may settle in several states, and this is the lowest that a search found in this cell. With parallel spins, the high-spin state, with moments of up to 3.2 μB, lies 36 meV per atom higher."]}}